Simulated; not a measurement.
{"film": "amorphous In–Ga oxide (In:Ga = 1:2)", "defect": "one added H", "method": "Plane-wave PAW DFT in VASP 6.6.1, with the potentials In_d, Ga_d_GW, Zn, O and H, at 450 eV, in a periodic amorphous cell of about 72 metal atoms, made self-consistent at the one k-point (¼, ¼, ¼). Each run begins with a rough one in PBEsol, which in a charged cell gives a BRMIX warning, as it starts from neutral atoms. Every run is a single point at a structure that r²SCAN relaxed in our DFT code, in a cell that a learned potential had quenched. A defect's structure is a minimum from a search about one site. It needn't be the lowest there, nor its charge the stable one. The cell has one defect for about 100 O, and a uniform background cancels any charge. Its O are matched to the perfect film's by the least movement, which also names any vacant site, and a distance from the defect is from the nearest of that site and its H. The O K edge is the absorption of X-rays by one O's 1s electron, in the dipole approximation, as the mean of three polarisations. The cell is made self-consistent, without spin, with a whole 1s electron or half of one taken from that O and from the cell, in the meta-GGA r²SCAN or LAK. With that density held, the empty levels are found at four special k-points. A line's energy is its level, plus the cost in total energy of the whole hole in the same functional, plus one constant for each method, which puts crystalline ZnO's highest peak at 537.6 eV, the median of seven published spectra, which span 1.1 eV. Lines are Gaussians, 1 eV wide at half height, and there are no vibrations or excitations of a second electron. Everything is for 528 to 548 eV. The edge is where the cross-section first reaches 0.25 Mb, the mean energy is weighted by it, and a peak is a maximum that stands out by 3% of the highest. An initial-state shift is the depth of r²SCAN's 1s level with no hole, less the mean in the perfect cell. For that, the levels of the half of the atoms that lie furthest from the defect are aligned with the perfect cell's. The O is the hydroxyl's, or at a vacancy the one within 4 Å whose level the vacancy changes most, up or down. It's compared with the O at the same site of the perfect film. A film's spectrum would be the mean over all its O. The initial-state shifts aren't corrected for the charged defect's periodic images or background. In, Ga and Zn count as bonded to O within 2.65, 2.35 and 2.5 Å, and to H within 2.45, 2.2 and 2.25, and H to O within 1.3.", "film's_making": "The film is modelled by 8 cubic, periodic and stoichiometric cells of 180 atoms, with no surface and no hydrogen of their own. A learned potential cooled each from a melt, at 10 K/ps from 1,900 to 700 K, at no pressure. r²SCAN relaxed the cells to zero pressure, though a cube keeps a shear stress of about 1 GPa, and aged them: it put a vacancy (neutral, and +2) or a proton at each O, or a hydride beside each metal atom, relaxed, undid that and relaxed again, and kept any form that was over 0.04 eV lower with no O–O or metal–metal bond. A wider search can still find lower ones. A sputtered or ALD film isn't made so, and its structure may differ.", "known_errors": "At three sites in r²SCAN with a whole hole, a 3×3×3 mesh in place of the four k-points changed the cross-section by 1% on average, and moved the edge and peaks by at most 0.1 eV, though a faint peak can come or go. No larger cell was tried, and no second code has repeated a spectrum.", "lab_check": "Six measured peaks of crystalline β-Ga₂O₃, In₂O₃ and Mg(OH)₂ were compared with our nearest ones. On the scale that we had fixed beforehand, from the highest peaks of ZnO and MgO, r²SCAN's with a whole hole were 1.0 eV off on average, or 30% of the peaks' spacing, which misses our bar of 15%. That matched different peaks of MgO, so after seeing the spectra we set the scale here on ZnO alone. On it the miss is 0.5 eV (15%) with a whole hole in either functional, which is no fresh test. Half a hole does as well on the oxides, but gives no separate first peak in the hydroxide. The heights weren't checked, and we found no measured spectrum of a film like these or of a defect.", "series": "O K edges: added H atoms in amorphous In–Ga oxide (In:Ga = 1:2)", "cell": {"name": "cell 2, site 131", "atoms_with_no_defect": "In24 Ga48 O108", "side_Å": 13.1, "film's_density_g/cm³": 5.82}, "charge": "+1", "hydrogen_is": "a hydroxyl", "atoms_within_4_Å_of_the_defect_or_described_below,_by_their_numbers_in_this_cell,_xyz_in_Å": "H 180: 0.00 0.00 0.00; O 78: 0.60 -0.46 -0.62; O 93: -1.16 0.67 1.32; Ga 37: -1.30 -1.14 1.72; In 21: 2.40 0.65 -0.33; O 76: -2.01 0.37 -1.46; Ga 64: -2.18 1.46 0.04; In 3: -0.16 -2.43 -1.11; O 131: -1.82 -1.98 0.18; O 109: 1.52 1.93 1.25; Ga 24: -0.64 1.08 -2.50; O 179: 1.07 1.91 -1.79; O 170: 0.23 -1.72 2.57; O 86: 2.93 -0.78 1.32; O 143: -1.48 3.03 -0.58; O 77: 1.39 -3.16 0.28; Ga 36: 0.45 2.15 2.74; Ga 40: -3.03 -1.34 -1.42; O 80: -1.66 -2.00 -2.54; Ga 54: 1.87 -2.45 1.99; In 10: 0.48 3.70 -0.67; O 167: 1.29 -2.69 -2.57; O 81: -0.15 0.89 3.88", "O": "atom 78", "is": "a hydroxyl's O", "neighbours_(and_how_many_O_each_metal_has)": "In at 2.13 Å (6 O), In at 2.17 Å (6 O); H at 0.980 Å", "from_the_defect_Å": 0.98, "in_the_perfect_film": "Ga at 2.11 Å (5 O), In at 2.18 Å (6 O), In at 2.18 Å (6 O), In at 2.31 Å (5 O)", "moved_from_there_Å": 0.88, "initial-state_shift_in_r²SCAN_eV": 0.1, "of_which_the_change_from_the_perfect_film_eV": 0.48, "absorption_in_the_perfect_film": {"cross-section_in_Mb_at_every_0.5_eV_from_528_eV": {"r²SCAN, whole hole": "0.00 0.00 0.00 0.00 0.01 0.05 0.13 0.30 0.53 0.69 0.81 0.88 0.80 0.73 0.81 0.77 0.65 0.57 0.58 0.68 0.84 0.88 0.82 0.77 0.65 0.55 0.46 0.41 0.37 0.34 0.31 0.28 0.27 0.27 0.27 0.29 0.30 0.28 0.26 0.28 0.33", "r²SCAN, half a hole": "0.00 0.00 0.00 0.01 0.03 0.09 0.20 0.37 0.56 0.67 0.74 0.90 0.86 0.77 0.86 0.94 0.82 0.68 0.65 0.79 0.98 1.00 0.98 0.97 0.90 0.78 0.68 0.60 0.51 0.41 0.36 0.34 0.33 0.32 0.33 0.35 0.32 0.28 0.29 0.34 0.36", "LAK, whole hole": "0.00 0.00 0.00 0.00 0.02 0.07 0.15 0.32 0.52 0.66 0.77 0.87 0.84 0.81 0.79 0.70 0.59 0.53 0.56 0.64 0.78 0.82 0.79 0.74 0.64 0.54 0.45 0.40 0.37 0.34 0.31 0.29 0.28 0.27 0.28 0.29 0.30 0.27 0.26 0.28 0.32"}, "peaks_in_eV_(and_Mb)": {"r²SCAN, whole hole": "533.5 (0.88), 535.1 (0.81), 538.3 (0.89), 545.9 (0.30)", "r²SCAN, half a hole": "533.6 (0.92), 535.4 (0.94), 538.2 (1.01)", "LAK, whole hole": "533.6 (0.87), 538.4 (0.83), 545.8 (0.30)"}, "edge_eV": {"r²SCAN, whole hole": 531.37, "r²SCAN, half a hole": 531.18, "LAK, whole hole": 531.33}, "mean_energy_eV": {"r²SCAN, whole hole": 538.08, "r²SCAN, half a hole": 538.27, "LAK, whole hole": 538.08}}, "absorption_with_the_defect": {"cross-section_in_Mb_at_every_0.5_eV_from_528_eV": {"r²SCAN, whole hole": "0.00 0.00 0.00 0.00 0.00 0.00 0.00 0.01 0.05 0.12 0.23 0.36 0.45 0.52 0.69 0.98 1.14 1.04 0.91 0.89 1.03 1.21 1.25 1.14 0.91 0.69 0.54 0.47 0.45 0.45 0.42 0.35 0.29 0.25 0.25 0.26 0.26 0.28 0.32 0.32 0.33", "r²SCAN, half a hole": "0.00 0.00 0.00 0.00 0.00 0.00 0.01 0.03 0.08 0.16 0.26 0.34 0.37 0.44 0.55 0.60 0.62 0.66 0.73 0.81 0.96 1.18 1.39 1.49 1.37 1.19 1.01 0.82 0.73 0.70 0.62 0.49 0.38 0.33 0.32 0.32 0.32 0.34 0.35 0.36 0.36", "LAK, whole hole": "0.00 0.00 0.00 0.00 0.00 0.00 0.00 0.01 0.04 0.10 0.19 0.32 0.43 0.52 0.68 0.98 1.21 1.11 0.95 0.88 0.98 1.16 1.19 1.10 0.92 0.70 0.55 0.46 0.43 0.44 0.42 0.37 0.31 0.25 0.24 0.25 0.26 0.27 0.31 0.32 0.32"}, "peaks_in_eV_(and_Mb)": {"r²SCAN, whole hole": "536.0 (1.14), 538.8 (1.25)", "r²SCAN, half a hole": "539.5 (1.49)", "LAK, whole hole": "536.1 (1.21), 538.8 (1.20)"}, "edge_eV": {"r²SCAN, whole hole": 533.07, "r²SCAN, half a hole": 532.96, "LAK, whole hole": 533.23}, "mean_energy_eV": {"r²SCAN, whole hole": 539.09, "r²SCAN, half a hole": 539.78, "LAK, whole hole": 539.1}}, "change_from_the_perfect_film_eV": {"edge": {"r²SCAN, whole hole": 1.7, "r²SCAN, half a hole": 1.78, "LAK, whole hole": 1.9}, "mean energy": {"r²SCAN, whole hole": 1.01, "r²SCAN, half a hole": 1.51, "LAK, whole hole": 1.02}}, "run_times": ["r²SCAN ground state, with core levels and field gradients, in VASP, 2 runs (180 to 181 atoms): 566 to 780 s each on 16 vCPUs (AMD EPYC, Intel Xeon).", "r²SCAN single point with a core hole, and its absorption at that density, in VASP, 2 runs (180 to 181 atoms): 2,799 to 3,366 s each on 16 vCPUs (AMD EPYC).", "r²SCAN single point with half a core hole, and its absorption at that density, in VASP, 2 runs (180 to 181 atoms): 2,111 to 3,611 s each on 16 vCPUs (Intel Xeon).", "LAK single point with a core hole, and its absorption at that density, in VASP, 2 runs (180 to 181 atoms): 3,219 to 3,343 s each on 16 vCPUs (AMD EPYC).", "LAK ground state, with core levels and field gradients, in VASP, 2 runs (180 to 181 atoms): 977 to 1,005 s each on 16 vCPUs (AMD EPYC)."]}